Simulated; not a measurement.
{"formula": "Fe2BP3O12", "space_group": "P6_3/m", "property": "the band gap in LAK, TASK, mTASK or HLE17, semilocal stand-ins for a hybrid", "method": {"name": "a meta-GGA made for gaps, starting from the crystal as relaxed in r²SCAN+U (U = 2.5 eV on Fe)", "program": "VASP 6.6.1", "settings": {"functional": "HLE17"}, "run_in": "HLE17", "in_general": "Each meta-GGA is self-consistent on the ground state's structure and magnetic order, without spin–orbit coupling. Against measured gaps, our mean signed errors for s–p semiconductors and for insulators over 4.5 eV were: TASK +0.1 and −0.5 eV, mTASK +0.4 and +0.5, LAK −0.2 and −2.4, HLE17 −0.3 and −1.7, and r²SCAN −0.6 and −2.5. All were low for oxides with empty d shells, and TASK averaged −0.7 in oxides and fluorides. VASP gives the levels, and our own scripts find the band edges. Any check in GPAW calls Libxc through a wrapper of our own for LAK and HLE17, and makes some of its PAW files afresh.", "caveats": ["HLE17's authors scaled its exchange and correlation empirically, partly to match semiconductors' measured band gaps, and this crystal may have been among those used."]}, "structure": {"cell": {"a": 8.037, "c": 7.44}, "sites": [["Fe", "4f", "1/3", "2/3", 0.0485], ["B", "2a", 0, 0, 0.25], ["P", "6h", 0.3601, 0.0452, 0.25], ["O", "6h", 0.0577, 0.1903, 0.25], ["O", "6h", 0.1251, 0.5219, 0.25], ["O", "12i", 0.1629, 0.7298, 0.5798]], "relaxed_in": "r²SCAN+U (U = 2.5 eV on Fe)", "starting_structure": "a measured one from the Crystallography Open Database"}, "values": {"band_gap_in_HLE17_in_eV": 2.14, "excess_of_the_least_direct_gap_over_the_band_gap_in_HLE17_in_eV": 0.02}, "notes_on_the_results": {"notes": ["Band gap in HLE17, by VASP, on the structure and in the magnetic order that r²SCAN+U gave: 2.14 eV, indirect, from L to Γ. The least direct gap is 2.15 eV, at a point near k = (0.33, 0, 0.44). Here k is in the reciprocal axes of the conventional cell.", "Band gap in r²SCAN+U itself, by our DFT code in the ground state: 2.99 eV, indirect, from L to Γ.", "Moments within atomic spheres in HLE17: Fe 3.96 μB (r²SCAN+U has 4.02)."]}, "run_times": {"this_calculation": ["VASP, HLE17 ground state and band-edge search, including its r²SCAN start (36 atoms, 3×3×3 k-mesh, spin-polarised): 62 min on 16 vCPUs (Intel Xeon)."]}}